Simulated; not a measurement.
{"formula": "ZrAu5Zn4", "space_group": "P4/mmm", "property": "a calculation that gave no result", "of": {"calculation": "a calculation of field gradients", "settings": {"element": "Au", "spin_orbit": false}}, "method": {"name": "a calculation of field gradients, for the crystal as relaxed in r²SCAN", "program": "dft"}, "notes": ["The remaining notes are on the crystal's structure and ground state.", "r²SCAN can give a metal moments that are too large, or that the real one lacks, and can choose the wrong order."], "caution": "The crystal's structure or ground state is in some doubt; see the notes after the results.", "structure": {"cell": {"a": 3.168, "c": 16.388}, "sites": [["Zr", "1a", 0, 0, 0], ["Au", "1d", 0.5, 0.5, 0.5], ["Au", "2h", 0.5, 0.5, 0.1181], ["Au", "2h", 0.5, 0.5, 0.309], ["Zn", "2g", 0, 0, 0.2134], ["Zn", "2g", 0, 0, 0.4048]], "relaxed_in": "r²SCAN", "starting_structure": "a calculated one from the Alexandria database"}, "ground_state": {"method": "r²SCAN", "program": "dft", "energy_above_hull_meV_per_atom": 27, "magnetic_order": "antiferromagnetic"}, "notes_on_the_results": {"notes": ["The electrons settled in another state when they were calculated again.", "The remaining notes are on the crystal's structure and ground state.", "In its magnetic order, a distortion strains the crystal by up to 1.9% and shifts atoms by up to 0.02 Å, which is averaged out in the structure that is given."]}, "run_times": {"this_calculation": ["r²SCAN single point with electric field gradients, 2 runs (40 atoms, 192 k-points, spin-polarised, 800 eV cutoff): 6.8 to 15 min each on 32 vCPUs (AMD EPYC)."]}}